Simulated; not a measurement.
{"formula": "Ba2SnS4", "space_group": "Ama2", "property": "effective masses", "method": {"name": "r²SCAN+rVV10 without spin–orbit coupling or phonons, as the bare bands' conductivity masses, averaged over each edge's carriers at 300 K", "program": "The DFT code and BoltzTraP2 26.3.1", "known_error": "In our tests against HSE06 with spin–orbit coupling, r²SCAN's mean masses were 8% off for the electrons of 12 semiconductors and 13% off for the holes of nine, which were mostly too light."}, "notes": ["A carrier's mass is the harmonic mean over directions.", "The distance to the next band is the least at one k-point, among the states within 0.1 eV of the edge.", "A density-of-states mass gives the effective density of states at 300 K, and can lie under the conductivity mass where a band isn't parabolic.", "Spin–orbit coupling on its heavy atoms can change the masses markedly.", "The remaining notes are on the crystal's structure and ground state.", "The gap in r²SCAN+rVV10 is typically 20 to 30% too narrow, by our tests."], "caution": "The crystal's structure or ground state is in some doubt; see the notes after the results.", "values": {"electron_mass_mₑ": 0.77, "electron_masses_by_direction_mₑ": {"along c": 0.57, "along b": 0.89, "along a": 1.0}, "electron_density_of_states_mass_mₑ": 0.67, "effective_density_of_conduction_states_at_300_K_per_cm3": 1.4e+19, "conduction_bottom_at": "Γ", "distance_to_the_next_conduction_band_eV": 0.06, "hole_mass_mₑ": 1.5, "hole_masses_by_direction_mₑ": {"along a": 0.9, "along c": 1.7, "along b": 2.8}, "hole_density_of_states_mass_mₑ": 1.5, "effective_density_of_valence_states_at_300_K_per_cm3": 4.8e+19, "valence_top_at": "Γ", "distance_to_the_next_valence_band_eV": 0.0}, "structure": {"cell": {"a": 10.34, "b": 10.694, "c": 7.582}, "sites": [["Ba", "4a", 0, 0, 0], ["Ba", "4b", 0.25, 0.1885, 0.4589], ["Sn", "4b", 0.25, 0.2795, 0.9715], ["S", "4b", 0.25, 0.0791, 0.8226], ["S", "4b", 0.25, 0.4335, 0.7413], ["S", "8c", 0.0591, 0.2819, 0.1529]], "relaxed_in": "r²SCAN+rVV10", "starting_structure": "a calculated one from the Open Quantum Materials Database"}, "ground_state": {"method": "r²SCAN+rVV10", "program": "dft", "energy_above_hull_meV_per_atom": 13, "magnetic_order": "none"}, "notes_on_the_results": {"notes": ["The remaining notes are on the crystal's structure and ground state.", "The crystal lies 13 meV per atom above another structure of this formula, one from the Materials Project in space group P2_1/c."]}, "run_times": {"this_property": ["r²SCAN+rVV10 single point with band energies, 6 runs (14 atoms, 32 k-points): from 9 s (bands at 26 k-points) to 34 s (bands at 320 k-points) on 16 vCPUs (AMD EPYC), summing to 2.1 min.", "BoltzTraP2, band interpolation and Boltzmann transport (14 atoms, 7 bands, 327 irreducible k-points): 10 s on 4 vCPUs (Intel Xeon).", "Together these used 34 vCPU-minutes."]}}